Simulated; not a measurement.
{"formula": "C4H12N12Na2O6", "space_group": "C2/m", "property": "relaxed structure and formation energy", "method": {"name": "r²SCAN+rVV10", "program": "dft", "known_error": "On molecular and organic crystals with hydrogen in our tests, none with a Hubbard U, it put 14 formation energies 0.1 eV per atom below their measured enthalpies, and made volumes 5% too small, on average. Its competing phases and elements may have used one too. Put on one zero, their energies agreed within 0.13 meV per atom in nine of ten, but about one magnetic run in fifty ended in another state."}, "notes": ["A learned potential took the relaxation's first steps, and DFT finished it. No distortion of lower symmetry was looked for, except any that an order of spins or orbitals brings, so the crystal may be unstable against one.", "The hull is built from a list of measured and predicted phases of these elements, in the same method. Most of those were relaxed by a learned potential and then loosely by DFT, which in a few left the potential's cell as it was.", "The formation energy leaves out zero-point energy, which matters with so much hydrogen.", "An organic compound can lie far above the hull and still keep, since its bonds change only over high barriers.", "The groups are judged by their atoms' distances, and leave out bonds to metals.", "A label such as C1 counts that element's sites, in the structure's order.", "The formation energy is relative to bcc Na, graphite, O₂ molecules, N₂ molecules and H₂ molecules.", "Our list of phases has no other structure of this formula, so none was compared.", "The gap in r²SCAN+rVV10 is typically 20 to 30% too narrow, by our tests."], "values": {"formation_energy_eV_per_atom": -0.478, "energy_above_hull_meV_per_atom": 233, "cohesive_energy_eV_per_atom": 4.25, "band_gap_eV": 2.06, "gap_is_direct": false, "least_direct_gap_eV": 2.08, "density_g_per_cm3": 1.83, "volume_Å3_per_atom": 9.31, "magnetic_order": "none", "covalent_groups_of_non_metals_per_formula_unit": {"C4N12": 1, "H2O": 6}, "dimensions_of_bonding": 3, "is_polar": false, "nearest_neighbours_Å": {"O–H": 0.97, "N–N": 1.3, "C–N": 1.34, "Na–O": 2.36}, "neighbours": {"Na": "4 O (2 at 2.36 and 2 at 2.37 Å) and 2 N at 2.48 Å [NaO₄N₂ octahedron, angles 83 to 96°; 2 more N at 3.15 Å]", "C1 and C2": "2 N at 1.34 Å and 1 C at 1.45 Å", "O1": "2 H at 0.99 Å (108° apart)", "O2": "2 H at 0.97 and 0.98 Å (106° apart) and 2 Na at 2.36 and 2.37 Å (Na–O–Na 90°)", "N1": "2 N at 1.32 Å (110° apart)", "N2": "1 N at 1.32 Å, 1 C at 1.34 Å (N–N–C 104°) and 1 Na at 2.48 Å", "N3": "1 N at 1.30 Å and 1 C at 1.34 Å (N–N–C 118°)", "H1 and H2": "1 O at 0.98 to 0.99 Å, facing 1 N at 1.79 to 1.97 Å (O–H···N 169°)", "H3": "1 O at 0.97 Å, facing 1 O at 1.85 Å (O–H···O 165°)"}, "shortest_distances_of_other_pairs_Å": {"Na–Na": 3.35}, "lowest_mixture_of_other_formulas": [{"formula": "NH4CH2O2N", "space_group": "Ibam", "share_of_atoms": 0.611, "formation_energy_eV_per_atom": -0.731, "structure_is_from": "the Materials Project"}, {"formula": "NaCON", "space_group": "R-3c", "share_of_atoms": 0.222, "formation_energy_eV_per_atom": -1.156, "structure_is_from": "our own calculations"}, {"formula": "N2", "space_group": "P4_2/mnm", "share_of_atoms": 0.167, "formation_energy_eV_per_atom": -0.047, "structure_is_from": "the Materials Project"}], "energy_above_that_mixture_meV_per_atom": 233}, "structure": {"cell": {"a": 6.698, "b": 14.141, "c": 7.087, "beta": 86.78}, "sites": [["Na", "4g", 0, 0.2484, 0], ["C", "4h", 0, 0.0907, 0.5], ["C", "4h", 0, 0.1929, 0.5], ["O", "4i", 0.3551, 0, 0.2473], ["O", "8j", 0.2537, 0.1326, 0.9742], ["N", "8j", 0.0239, 0.334, 0.589], ["N", "8j", 0.0412, 0.246, 0.6495], ["N", "8j", 0.0918, 0.046, 0.6383], ["H", "8j", 0.0843, 0.4436, 0.697], ["H", "8j", 0.2166, 0.1062, 0.8538], ["H", "8j", 0.2158, 0.4212, 0.9471]], "relaxed_in": "r²SCAN+rVV10", "before_relaxation": {"source": "a calculated one from the Materials Cloud three-dimensional crystals database, as copied in the data set Massive Atomic Diversity", "space_group": "C2/m", "cell": {"a": 6.961, "b": 13.939, "c": 7.2, "beta": 90.41}, "sites": [["Na", "4g", 0, 0.2499, 0], ["C", "4h", 0, 0.0923, 0.5], ["C", "4h", 0, 0.1961, 0.5], ["O", "4i", 0.3306, 0, 0.2491], ["O", "8j", 0.25, 0.1319, 0.9709], ["N", "8j", 0.0239, 0.3393, 0.5892], ["N", "8j", 0.041, 0.2503, 0.6496], ["N", "8j", 0.0914, 0.0466, 0.6399], ["H", "8j", 0.1016, 0.4423, 0.6969], ["H", "8j", 0.2078, 0.1044, 0.8503], ["H", "8j", 0.2244, 0.4231, 0.946]]}}, "notes_on_the_results": {"notes": ["Through its 4 O and 2 N, Na shares edges with 2 Na. That count leaves out C.", "No moments survive from a start with parallel spins.", "The band gap is indirect, from Γ to the zone-boundary point k = (0, 1, 0.5). The least direct gap lies at Γ. Here k is in the reciprocal axes of the conventional cell."]}, "run_times": {"relaxation_and_ground_state": ["The learned potential PET-MAD, first guess at the structure, which DFT may not use (36 atoms): 22 s on 4 vCPUs (AMD EPYC).", "r²SCAN+rVV10 single point (36 atoms, 36 k-points, spin-polarised): 8 s on 16 vCPUs (AMD EPYC).", "r²SCAN+rVV10 relaxation, 2 runs (36 atoms): 18 s (135 k-points, 2 steps) and 27 s (36 k-points, 13 steps) on 16 vCPUs (AMD EPYC).", "r²SCAN+rVV10 single point with band energies, 2 runs (36 atoms, 36 k-points): 10 s (bands at 37 k-points) and 11 s (bands at 68 k-points) on 16 vCPUs (AMD EPYC).", "Together these used 21 vCPU-minutes."]}}